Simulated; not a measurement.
{"defect": "a vacancy of O", "place": "1.3 Å into the amorphous Al₂O₃ from interface 2, the lower As-terminated (001) face of In₀.₅Ga₀.₅As under Al₂O₃", "stack": "Al₂O₃ on As-terminated In₀.₅Ga₀.₅As(001)", "series": ["the O vacancy in a stack of Al₂O₃ on As-terminated In₀.₅Ga₀.₅As(001), by its depth at interface 2, the lower As-terminated (001) face of In₀.₅Ga₀.₅As under Al₂O₃"], "model": "The clean cell has 247 atoms and is 11.8 × 11.7 Å in the plane. It repeats 20 Å of In₀.₅Ga₀.₅As and 12 Å of amorphous Al₂O₃, with no vacuum. The cell is a periodic stack of 20 Å of In₀.₅Ga₀.₅As(001), at its own r²SCAN lattice in the plane, and 12 Å of amorphous Al₂O₃, of about 3.2 g/cm³. The alloy is ordered, with In and Ga in alternate planes that are normal to the interface. The channel's two faces have 13 As–Al and 4 As–H bonds, and 4 As–As between their own atoms. The film has just enough oxygen to close every shell. The learned potentials NEP89 and PET-MAD melted the film and cooled it over about 110 ps, with restraints that kept the faces' chosen bonds, the layers and a small dipole, and kept it from crystallising. It was chosen from several such quenches for a clean gap and a weak field in the channel, in r²SCAN. r²SCAN made and undid 12 defects in it, to let it settle, and relaxed its atoms and its period. A real interface has many local structures, and this is only one model. Its faces' As was allowed to bond to the film's metal but not to O, which sets a large dipole. Seven As atoms there are threefold. In HSE06 the film's bands, and probably its defects' levels with them, lie 1.7 eV lower against the channel than on a cation-terminated (001) face, and the barrier for electrons is 1.1 eV in place of 2.8. Measured barriers are nearer the latter.", "method": "Plane-wave PAW DFT in our DFT code, with waves that fade out about a cutoff of 510 eV and end at 561, the one k-point (¼, ¼, ¼) and 0.01 eV of Gaussian smearing. The meta-GGA r²SCAN and the screened hybrid HSE06 each relaxed all the atoms, at a fixed lattice. The learned potential PET-MAD, which knows no charge, relaxed 50 starts near this site and proposed 19 forms. Rough neutral single points, and then the relaxed states' orbitals, suggested which charges could be stable with the Fermi level between about -1.6 and 1.8 eV on HSE06's scale below. No charge past ±4 was tried, nor past ±2 in a cell that differs from the clean one only by an O atom or an added H. r²SCAN relaxed the likeliest forms, and some that were built by rule, with the charge +2, +1 or 0. In each charge that it held, it also relaxed any new form among the lowest two that another learned potential found from those forms and 32 or more distortions. That search had two rounds, whose starts and forms are counted together, repeats included. The second had more and other distortions, and handed up to twice as many forms to r²SCAN. HSE06 relaxed the lowest of them and further starts, with the charge +2, +1 or 0. Each charge's lowest state was then solved again, in every functional, with a free spin and a search for lower electronic states. A charge counts only if it stays at the defect. Its periodic images are removed by this study's own solution of Komsa and Pasquarello's model, with a Gaussian charge and a fitted dipole between layers of calculated permittivity, lined up at the far atoms. As a check, HSE06 relaxed each state again in a cell of twice the area, without that search. A layer's band edges are calculated apart, in the same functional on a k-mesh, and lined up by the potential at its inner atoms. They are the bulk material's, and lack a thin layer's confinement, though a monolayer's are those of the lone sheet. A crystal's have r²SCAN's shift from spin–orbit coupling, which nothing else has, and a glass's lie in the tails of its bands. No energy has vibrations or temperature.", "known_errors": "Against 10 measured levels of dangling bonds at Si and SiC under SiO₂, HSE06 was 0.58 eV off on average (28% of the gap). That failed our check, as it did no better between like cases than predicting no change. On Si its +1/0 levels were on average 0.31 eV too low (28%), and its 0/−1 levels 0.13 eV too high (12%). On SiC those of a C adatom over a second-layer C, which may not be the measured centre, were 2.01 eV too high (62%). Against 46 measured levels of main-group defects in bulk crystals, placed in the middle of such stacks' channels, HSE06 gave a value for 43, and was 0.13 eV off on average (7% of the gap). That missed our marks, but beat predicting no change between like cases. Against 24 measured levels of transition metals placed likewise, HSE06 was 0.18 eV off on average (13% of the gap). That passed our check. Against 9 measured levels in insulators, which are less surely assigned, HSE06 gave a value for 7, and was 0.54 eV off on average (8% of the insulator's calculated gap), mostly too low. That missed our marks, but beat predicting no change between like cases. Against 36 measured valence offsets at insulators, HSE06 was 0.73 eV off on average (36% of their size), mostly too low. That missed our marks, but beat predicting no change between like cases. HSE06's isotropic hyperfine couplings were a median of 22% from 9 measured ones. That missed our marks, but beat predicting no change between like cases. This stack's HSE06 barrier for holes from In₀.₅Ga₀.₅As into amorphous Al₂O₃, as a mean over its interfaces, is 1.17 eV (44%) over one laboratory's measurement. This stack's HSE06 barrier for electrons from the valence edge of In₀.₅Ga₀.₅As into amorphous Al₂O₃, as a mean over its interfaces, is 1.76 eV (52%) under the median of 2 laboratories' measurements. A 4×4 k-mesh moved r²SCAN's formation energies of seven defects by up to 0.03 eV (about 1%) in a stack on Si that is 12 Å wide, and a Si vacancy's by 0.18 eV (about 5%) in one of 11 Å. The search for forms had one round unless the method says two, and it can miss a lower one, above all in a glass. After one round, a harder search put some charge over 0.1 eV lower in r²SCAN in 18 of 70 random defects, by 0.55 eV on average (19% of those formation energies) and up to 1.3. After two, a third round did so in 8 of 50 others, by 0.47 eV on average (23% of those formation energies) and up to 1.0. A state with fewer than two unpaired electrons had our DFT code's light search for lower electronic states, and its standard one lowered none of 180 such states. In 139 defects, VASP's r²SCAN levels on the same structures differed by 0.02 eV on average (0.8% of the first layer's HSE06 gap).", "notes": ["In HSE06 these atoms have left their sites in the clean stack, by up to 2.6 Å: in charge +2, As4 and Al118; in charge +1 and 0, As4. The energies and levels of such a charge include that rearrangement.", "In HSE06's charge +2 the stack has rebonded well beyond the defect, and an atom over 5 Å away has moved by over 1 Å. Its energy and levels include that rearrangement.", "In a cell of twice the area, charge 0 relaxed to other bonds, which is part of its change there.", "In HSE06's charge +2 the atoms that have moved or rebonded reach nearly or right across the cell, so that form may need its own periodic images. ", "No vacancy was annealed. An ionic glass can close up around an ionised one, so charge +2 may reach lower forms, which would raise its levels. In two bulk cells of amorphous IGZO, anneals gained 0.5 to 0.9 eV, though much of that may have been the glass's own ageing.", "The defect may have further levels in its own layer's wider gap, since a charge whose orbital lies in the bands of In₀.₅Ga₀.₅As can't be kept on it here.", "At a level outside the gap of In₀.₅Ga₀.₅As, one of the two charges would in time give its carrier to those bands. It stays at the defect here, since this thin cell's gap is wider or its own atoms hold it."], "conventions": "Edges, levels and orbitals count from each functional's own valence edge of In₀.₅Ga₀.₅As, where that layer comes nearest to the defect. A formation energy has the Fermi level there, and exchanges atoms with O₂ molecules. Atoms keep their numbers in the clean stack. The near atoms' places count from the defect's centre, with z across the layers. Each is at its periodic image nearest that, so a bond may cross the cell's edge. An IAO charge is an atom's charge in our DFT code's intrinsic atomic orbitals. A distortion includes any shift of whole layers against each other, which so small a cell can exaggerate.", "the_site_in_the_clean_stack_in_HSE06": {"atoms": [{"atom": "O197", "bonds_angstrom": ["Al 1.808", "Al 1.848", "Al 1.861"], "bond_angles_degrees": [96.7, 129.0, 134.3], "iao_charge": -0.9}], "distances_between_its_neighbours_angstrom": [2.74, 3.3, 3.42]}, "band_edges_eV": {"HSE06": {"In₀.₅Ga₀.₅As": {"valence": 0.0, "conduction": 0.52}, "amorphous Al₂O₃": {"valence": -3.63, "conduction": 1.81}}, "HISS": {"In₀.₅Ga₀.₅As": {"valence": 0.0, "conduction": 0.84}, "amorphous Al₂O₃": {"valence": -4.23, "conduction": 2.28}}, "TASK": {"In₀.₅Ga₀.₅As": {"valence": 0.0, "conduction": 0.83}, "amorphous Al₂O₃": {"valence": -3.36, "conduction": 2.76}}, "r²SCAN": {"In₀.₅Ga₀.₅As": {"valence": 0.0, "conduction": 0.19}, "amorphous Al₂O₃": {"valence": -3.0, "conduction": 1.37}}, "G₀W₀ from HSE06, in the bulk crystal, on HSE06's scale, with no like correction to the defect's levels": {"known_error": "G₀W₀'s edges aren't shown to be better than the hybrids'. It has no vertex terms or vibrations, its gap of Si is 1.41 eV, or 26% over the 1.12 measured at room temperature, and a start from r²SCAN made seven crystals' gaps 6 to 15% narrower.", "In₀.₅Ga₀.₅As": {"valence": -0.53, "conduction": 0.14}}}, "lowest held charges as the Fermi level rises through the gap of In₀.₅Ga₀.₅As": {"HSE06": ["+2", "0"], "HISS": ["+2", "0"], "TASK": ["+2", "0"], "r²SCAN": ["+2", "0"]}, "charge_transition_levels": [{"charges": "+2/+1", "eV": {"HSE06": 1.14, "HISS": 1.34, "TASK": 0.95, "r²SCAN": 0.81}, "against In₀.₅Ga₀.₅As": {"over the conduction edge": ["HSE06", "HISS", "TASK", "r²SCAN"]}, "in_HSE06": {"both_charges_can_be_the_lowest": false, "mass_weighted_distortion_angstrom_root_u": 16.8, "note": "The two charges differ in their bonds, so the distortion and any relaxation energy include that rebonding, which may have a barrier.", "from the edges of In₀.₅Ga₀.₅As, eV": {"over_valence": 1.14, "under_conduction": -0.62}, "from the edges of amorphous Al₂O₃, eV": {"over_valence": 4.77, "under_conduction": 0.67}, "at the fixed atoms of charge +1": {"vertical_level_eV": -0.1, "relaxation_energy_eV": 1.24}}}, {"charges": "+2/0", "eV": {"HSE06": 0.34, "HISS": 0.54, "TASK": 0.17, "r²SCAN": 0.1}, "against In₀.₅Ga₀.₅As": {"in the gap": ["HSE06", "HISS", "TASK", "r²SCAN"]}, "in_HSE06": {"both_charges_can_be_the_lowest": true, "mass_weighted_distortion_angstrom_root_u": 25.8, "that without the shift of the whole In₀.₅Ga₀.₅As against the rest": 22.0, "note": "The two charges differ in their bonds, so the distortion and any relaxation energy include that rebonding, which may have a barrier.", "from the edges of In₀.₅Ga₀.₅As, eV": {"over_valence": 0.34, "under_conduction": 0.18}, "from the edges of amorphous Al₂O₃, eV": {"over_valence": 3.97, "under_conduction": 1.46}}}, {"charges": "+1/0", "eV": {"HSE06": -0.45, "HISS": -0.27, "TASK": -0.61, "r²SCAN": -0.6}, "against In₀.₅Ga₀.₅As": {"under the valence edge": ["HSE06", "HISS", "TASK", "r²SCAN"]}, "in_HSE06": {"both_charges_can_be_the_lowest": false, "mass_weighted_distortion_angstrom_root_u": 13.8, "that without the shift of the whole In₀.₅Ga₀.₅As against the rest": 11.2, "note": "The two charges differ in their bonds, so the distortion and any relaxation energy include that rebonding, which may have a barrier.", "from the edges of In₀.₅Ga₀.₅As, eV": {"over_valence": -0.45, "under_conduction": 0.97}, "from the edges of amorphous Al₂O₃, eV": {"over_valence": 3.18, "under_conduction": 2.26}, "eV in a cell of twice the area": -0.41}}], "U = E(q+1) + E(q−1) − 2E(q), in eV, by q": {"+1": {"HSE06": -1.6, "HISS": -1.61, "TASK": -1.56, "r²SCAN": -1.41}}, "charge_states": [{"charge": "+2", "formation_energy_eV": {"HSE06": 4.67, "HISS": 4.84, "r²SCAN": 5.38}, "in_HSE06": {"net_spin_moment_mu_B": 0, "atoms": [{"atom": "Al218", "bonds_angstrom": {"O131": 1.759, "O160": 1.8, "O163": 1.894, "As4": 2.462}, "bond_angles_degrees": [84.7, 85.4, 100.2, 113.9, 122.8, 144.4], "iao_charge": 1.09, "iao_charge_in_the_clean_stack": 1.05}, {"atom": "Al130", "bonds_angstrom": {"O177": 1.753, "O159": 1.788, "As1": 2.365}, "bond_angles_degrees": [100.8, 124.9, 133.7], "iao_charge": 1.06, "iao_charge_in_the_clean_stack": 1.09}, {"atom": "Al144", "bonds_angstrom": {"O205": 1.794, "O208": 1.863, "O160": 1.941, "O127": 1.949, "As4": 2.663}, "iao_charge": 1.15, "iao_charge_in_the_clean_stack": 1.33}, {"atom": "Al111", "bonds_angstrom": {"O167": 1.727, "O176": 1.79, "O156": 1.794, "As7": 2.473}, "bond_angles_degrees": [84.2, 105.2, 108.9, 114.6, 117.6, 120.1], "iao_charge": 1.13, "iao_charge_in_the_clean_stack": 1.15}, {"atom": "O227", "bonds_angstrom": {"Al169": 1.742, "Al142": 1.787, "Al118": 1.939}, "bond_angles_degrees": [88.4, 120.5, 146.5], "iao_charge": -0.91, "iao_charge_in_the_clean_stack": -0.9}, {"atom": "Al118", "bonds_angstrom": {"O121": 1.805, "O156": 1.81, "O227": 1.939, "As6": 2.362, "As3": 2.806}, "iao_charge": 1.01, "iao_charge_in_the_clean_stack": 1.11}, {"atom": "O231", "bonds_angstrom": {"Al245": 1.782, "Al240": 1.862, "Al188": 1.867}, "bond_angles_degrees": [111.2, 114.3, 114.8], "iao_charge": -0.9, "iao_charge_in_the_clean_stack": -0.87}, {"atom": "O163", "bonds_angstrom": {"Al188": 1.873, "Al152": 1.893, "Al218": 1.894}, "bond_angles_degrees": [92.3, 131.1, 135.8], "iao_charge": -0.87, "iao_charge_in_the_clean_stack": -0.9}], "distances_across_the_defect_angstrom": {"Al218–Al144": 3.07, "Al130–Al144": 4.18, "Al218–Al130": 4.98}, "new_bonds_angstrom": {"As4–Al144": 2.66, "As6–Al118": 2.36, "O110–Al122": 2.1, "Al118–O227": 1.94, "Al152–O167": 1.92, "O163–Al218": 1.89, "O206–Al234": 2.16}, "broken_bonds_angstrom": {"Al111–O227": 2.89, "Al118–O231": 3.79, "O163–Al240": 2.62}, "largest_move_of_a_host_atom_angstrom": {"within 5 Å": 1.66, "beyond": 1.59}, "included_correction_for_periodic_images_eV": 0.22, "near_atoms_angstrom": {"Al144": [1.84, 0.02, -0.31], "As4": [0.75, -0.92, 1.94], "O127": [1.4, 1.92, -0.22], "O208": [1.23, -0.06, -2.07], "Al130": [-2.0, 1.59, 0.17], "O159": [-2.54, 0.14, -0.72], "Al218": [0.52, -2.7, 0.25], "O160": [1.93, -1.91, -0.54], "Al124": [-1.8, -1.63, -1.76], "O131": [-1.07, -2.77, -0.5], "Al146": [0.63, 2.69, -1.66], "O177": [-1.3, 3.02, -0.56], "Al165": [-0.01, 0.33, -3.4], "O181": [-0.56, 1.98, -2.8], "O244": [-1.67, -0.37, -3.12], "O205": [3.6, 0.26, -0.11], "Ga10": [-0.83, 0.23, 3.54], "As1": [-2.8, 1.1, 2.34], "O163": [1.26, -4.32, -0.39], "Al152": [2.78, -3.43, -1.09], "Al240": [-1.0, -4.23, -1.71], "Al245": [-1.87, 4.62, -1.15], "O167": [4.46, -2.57, -0.75], "Al188": [0.87, 5.61, -0.19], "O231": [-0.9, -5.73, -0.61], "As3": [-2.74, -4.74, 2.38], "O121": [-3.54, 4.82, -0.51], "O176": [3.88, -4.85, -0.71], "As7": [4.54, -3.57, 2.47], "Al111": [5.17, -3.9, 0.1], "Al169": [-4.97, 4.01, -1.13], "O156": [-4.98, -4.25, -0.35], "Al142": [4.07, 5.16, -0.73], "Al118": [-4.53, -5.79, 0.49], "As6": [-4.58, 5.39, 2.78], "O227": [5.78, 5.04, -0.25]}}, "higher_forms_without_the_electronic_search": {"r²SCAN": [{"eV_higher": 0.4, "net_spin_moment_mu_B": 0, "new_bonds_angstrom": {"As4–Al144": 2.68, "Al124–O183": 1.96, "O167–Al173": 2.04}, "broken_bonds_angstrom": {"Al124–O159": 3.29, "Al188–O231": 2.48}}, {"eV_higher": 0.57, "net_spin_moment_mu_B": 0, "new_bonds_angstrom": {"As4–Al144": 2.7}}, {"eV_higher": 1.59, "net_spin_moment_mu_B": 0, "new_bonds_angstrom": {"As4–Al144": 2.65, "O121–Al130": 1.94, "O133–Al245": 2.05, "O159–Al218": 1.77, "O160–Al233": 1.95}, "broken_bonds_angstrom": {"Al130–O159": 3.78, "O160–Al218": 4.36, "Al188–O231": 2.31}}]}}, {"charge": "+1", "formation_energy_eV": {"HSE06": 5.81, "HISS": 6.18, "r²SCAN": 6.19}, "in_HSE06": {"net_spin_moment_mu_B": 1, "atoms": [{"atom": "Al218", "bonds_angstrom": {"O131": 1.789, "O160": 1.843, "As4": 2.403}, "bond_angles_degrees": [89.4, 110.5, 127.3], "iao_charge": 0.8, "iao_charge_in_the_clean_stack": 1.05}, {"atom": "Al130", "bonds_angstrom": {"O177": 1.757, "O159": 1.774, "As1": 2.353}, "bond_angles_degrees": [103.8, 118.8, 135.2], "iao_charge": 1.05, "iao_charge_in_the_clean_stack": 1.09}, {"atom": "Al144", "bonds_angstrom": {"O205": 1.796, "O208": 1.857, "O127": 1.981, "O160": 2.054, "As4": 2.596}, "iao_charge": 1.13, "iao_charge_in_the_clean_stack": 1.33}], "distances_across_the_defect_angstrom": {"Al218–Al144": 3.04, "Al130–Al144": 4.16, "Al218–Al130": 4.56}, "new_bonds_angstrom": {"As4–Al144": 2.6}, "largest_move_of_a_host_atom_angstrom": {"within 5 Å": 2.01, "beyond": 0.38}, "hirshfeld_spins": {"Al218": 0.32, "As4": 0.14, "In15": 0.1}, "hyperfine_couplings_MHz": [{"atom": "Al218", "isotope": "Al-27", "isotropic": 404.7, "principal_values": [378.1, 379.6, 456.4]}, {"atom": "As4", "isotope": "As-75", "isotropic": 193.6, "principal_values": [141.6, 144.7, 294.4]}, {"atom": "As7", "isotope": "As-75", "isotropic": 141.0, "principal_values": [130.9, 131.3, 160.8]}, {"atom": "In15", "isotope": "In-115", "isotropic": 109.5, "principal_values": [84.4, 88.3, 155.8]}], "localised_orbitals": [{"eV": -0.03, "spin": "up", "filling": 1.0, "share_on_the_near_atoms": 0.52, "largest_shares": {"Al218": 0.29, "As4": 0.14, "In15": 0.06}}], "included_correction_for_periodic_images_eV": 0.07, "near_atoms_angstrom": {"Al144": [1.93, -0.06, -0.28], "As4": [0.79, -0.54, 2.01], "O127": [1.41, 1.85, -0.21], "Al130": [-1.89, 1.49, 0.31], "O208": [1.34, -0.14, -2.04], "O159": [-2.42, 0.1, -0.66], "Al218": [0.33, -2.47, 0.65], "O160": [1.84, -2.11, -0.34], "Al124": [-1.74, -1.63, -1.75], "O131": [-1.08, -2.73, -0.42], "Al146": [0.55, 2.62, -1.6], "O177": [-1.19, 2.88, -0.51], "Al165": [0.05, 0.32, -3.39], "O181": [-0.54, 1.92, -2.81], "O244": [-1.61, -0.4, -3.13], "O205": [3.71, -0.02, -0.08], "Ga10": [-0.89, 0.38, 3.6], "As1": [-2.89, 1.12, 2.41]}}, "change of HSE06's formation energy in a cell of twice the area, eV": 0.03, "higher_forms_without_the_electronic_search": {"HSE06": [{"eV_higher": 0.07, "net_spin_moment_mu_B": 1}], "r²SCAN": [{"eV_higher": 0.1, "net_spin_moment_mu_B": 1}]}}, {"charge": "0", "formation_energy_eV": {"HSE06": 5.36, "HISS": 5.91, "r²SCAN": 5.58}, "in_HSE06": {"net_spin_moment_mu_B": 0, "atoms": [{"atom": "Al218", "bonds_angstrom": {"O131": 1.816, "O160": 1.849, "As4": 2.389, "In15": 2.834}, "bond_angles_degrees": [90.2, 94.5, 97.6, 108.5, 114.1, 142.9], "iao_charge": 0.77, "iao_charge_in_the_clean_stack": 1.05}, {"atom": "Al130", "bonds_angstrom": {"O159": 1.827, "O177": 1.829, "As1": 2.428, "As4": 2.471}, "bond_angles_degrees": [94.8, 97.9, 102.8, 113.8, 116.2, 127.2], "iao_charge": 0.85, "iao_charge_in_the_clean_stack": 1.09}, {"atom": "Al144", "bonds_angstrom": {"O205": 1.801, "O208": 1.848, "O127": 1.952, "O160": 2.089, "As4": 2.484}, "iao_charge": 1.13, "iao_charge_in_the_clean_stack": 1.33}, {"atom": "As4", "bonds_angstrom": {"Al218": 2.389, "Al130": 2.471, "Al144": 2.484, "Ga10": 2.561}, "bond_angles_degrees": [74.7, 83.1, 100.8, 112.7, 114.5, 168.0], "iao_charge": -0.45, "iao_charge_in_the_clean_stack": -0.4}, {"atom": "In15", "bonds_angstrom": {"As20": 2.758, "Al218": 2.834, "As23": 2.876, "As7": 2.929}, "bond_angles_degrees": [80.7, 91.6, 108.0, 117.4, 121.7, 134.3], "iao_charge": 0.15, "iao_charge_in_the_clean_stack": 0.27}], "distances_across_the_defect_angstrom": {"Al218–Al144": 2.96, "Al130–Al144": 3.82, "Al218–Al130": 4.05}, "new_bonds_angstrom": {"As4–Al130": 2.47, "As4–Al144": 2.48, "In15–Al218": 2.83, "Al118–O183": 2.01, "O167–Al173": 2.04}, "broken_bonds_angstrom": {"As4–In15": 3.71}, "largest_move_of_a_host_atom_angstrom": {"within 5 Å": 2.59, "beyond": 0.48}, "included_correction_for_periodic_images_eV": 0.0, "near_atoms_angstrom": {"As4": [0.31, 0.06, 1.48], "Al144": [2.01, 0.07, -0.32], "Al130": [-1.52, 1.33, 0.4], "Al218": [0.44, -2.2, 0.73], "O159": [-2.29, 0.08, -0.68], "O208": [1.42, -0.06, -2.07], "O127": [1.62, 1.98, -0.3], "Al124": [-1.68, -1.55, -1.64], "O160": [1.94, -2.02, -0.33], "O131": [-0.95, -2.71, -0.33], "O177": [-1.03, 2.86, -0.47], "Al146": [0.62, 2.67, -1.6], "Al165": [0.1, 0.36, -3.38], "O181": [-0.46, 1.96, -2.81], "O244": [-1.55, -0.38, -3.14], "Ga10": [-1.12, 0.4, 3.58], "O205": [3.8, 0.04, -0.1], "As1": [-3.04, 1.13, 2.28], "In15": [1.88, -2.91, 3.06], "As23": [3.43, -1.44, 4.99], "As7": [4.57, -3.73, 2.24], "As20": [0.51, -4.24, 5.05]}}, "change of HSE06's formation energy in a cell of twice the area, eV": 0.07, "higher_forms_without_the_electronic_search": {"r²SCAN": [{"eV_higher": 0.31, "net_spin_moment_mu_B": 0, "new_bonds_angstrom": {"As4–Al130": 2.53, "As4–Al144": 2.5, "In15–Al218": 2.91, "Al124–O183": 2.01, "O167–Al173": 2.03}, "broken_bonds_angstrom": {"As4–In15": 3.75, "Al124–O159": 3.26, "Al188–O231": 2.41}}, {"eV_higher": 0.36, "net_spin_moment_mu_B": 0, "new_bonds_angstrom": {"As4–Al130": 2.49, "As4–Al144": 2.49, "In15–Al218": 2.89, "Al118–O183": 1.91, "O160–Al233": 1.95, "O167–Al173": 1.89}, "broken_bonds_angstrom": {"As4–In15": 3.79, "O160–Al218": 3.37, "Al173–O183": 2.38}}, {"eV_higher": 0.95, "net_spin_moment_mu_B": 0}, {"eV_higher": 1.26, "net_spin_moment_mu_B": 0}]}}], "to_add_to_HSE06's_formation_energies_eV": {"with O from amorphous Al₂O₃ that is in equilibrium with the element Al": -5.0}, "agreement_of_the_functionals": {"formation_energies_of_one_sign": "3 of 3"}, "run_times": ["r²SCAN relaxation in our DFT code, 18 runs (246 to 247 atoms): 138 to 1,663 s each on 16 vCPUs (AMD EPYC, Intel Xeon).", "search of the defect's forms with the learned potential PET-MAD, 2 runs (246 atoms): 249 to 285 s each on 16 vCPUs (AMD EPYC).", "r²SCAN single point with a search for lower states in our DFT code (247 atoms): 108 s on 32 vCPUs (AMD EPYC).", "r²SCAN rough single points on the proposed forms in our DFT code, 5 runs (246 atoms): 67 to 635 s each on 16 vCPUs (AMD EPYC, Intel Xeon).", "relaxations with a learned potential, and not DFT, 6 runs (246 atoms): 5 to 15 s each on one shared H100.", "r²SCAN relaxation in our DFT code, 10 runs (246 to 247 atoms): 13 to 27 s each on one H100.", "r²SCAN single point with a search for lower states in our DFT code, 3 runs (246 atoms): 15 to 20 s each on one H100.", "HSE06 relaxation in our DFT code, 2 runs (246 to 247 atoms): 280 to 1,482 s each on 32 vCPUs (AMD EPYC, Intel Xeon).", "HSE06 single point with a search for lower states in our DFT code (247 atoms): 54 s on one H200.", "HSE06 relaxation in our DFT code, 7 runs (246 to 493 atoms): 23 to 154 s each on one H100.", "HSE06 single point with a search for lower states in our DFT code, 4 runs (246 atoms): 53 to 59 s each on one H100.", "HISS single point with a search for lower states in our DFT code, 3 runs (246 atoms): 68 to 80 s each on one H100.", "HISS single point with a search for lower states in our DFT code (247 atoms): 81 s on one H200.", "TASK single point with a search for lower states in our DFT code, 3 runs (246 atoms): 17 to 23 s each on one H100.", "TASK single point with a search for lower states in our DFT code (247 atoms): 102 s on 32 vCPUs (AMD EPYC).", "HSE06 relaxation in our DFT code (494 atoms): 60 s on one H200."]}